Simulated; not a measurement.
{"step": "cyclo[CH2CH2CH2CH2CH2CH2CHCH]* → cyclo[CH2CH2CH2CHCH2CH2CHCH]* + H*", "face": "θ-CuAl₂(101)", "about": "Part of a network of reactions for the thermal atomic layer deposition of CuAl2 on itself. The slab was cut from the crystal at rev-vdW-DF2's lattice (a = 6.044, c = 4.870 Å), and is 6.3 Å thick, with its lowest 42% of atoms held and Al and Cu outermost. In rev-vdW-DF2 its surface energy is 20% above that of the lowest face that was tried, (001), at chemical potentials midway between those of the film's equilibria with its two neighbouring solids. In rev-vdW-DF2's tests of this slab with Cl, CO and an adatom, a finer k-mesh than the energies' moved an energy of adsorption by up to 0.03 eV (2.5%), a wider cell (where the site was the same) by 0.01 eV (1.1%), and more held layers by 0.11 eV (10.4%), where the percentages are of those energies' mean size. By rev-vdW-DF2's static energies this ending would take up more Al even at the film's Al-poor limit, so a lone fragment here binds to a face that would probably be partly covered. The film is taken to be this form of the crystal, though it may grow in another, or be amorphous.", "method": "Plane-wave PAW DFT in our DFT code. rev-vdW-DF2 made the structures and vibrations, from starts that learned potentials proposed, and r²SCAN+rVV10, optB88-vdW and RPBE are single points on those structures. optB88-vdW is close kin to rev-vdW-DF2, so their agreement shows little, and RPBE has no dispersion, so it binds large fragments too weakly. A star marks what is adsorbed. Each fragment is alone in its cell on a clean face, where a film that grows is crowded and rough. Energies are electronic, with no zero-point energy unless they say so. The slab is Al48Cu24, with its lowest 30 atoms held, in a cell of 1.41 nm² by 25 Å, with a dipole correction. Its k-mesh is 2×2 shifted for structures and 3×3 shifted for energies, which are extrapolated from a Gaussian smearing of 0.2 eV. Each energy had a search for lower electronic states. rev-vdW-DF2's also tested for a magnet, and the other methods have spin only where it found one. Wavenumbers are with the slab held still, so by the reduced mass the stretch of a bond to one of its atoms is too low, by up to about half where that atom is much the lighter. Reactants and products are each at their lowest found, and apart, from runs that aren't among those timed here. Free molecules and solids were relaxed in rev-vdW-DF2 too, in cells and meshes of their own, and each method has one cutoff for them and the slab. Atoms count as bonded within 1.22 times the sum of their covalent radii plus 0.1 Å, and hollows of different stacking aren't told apart.", "search": "The learned potential PET-MAD began 18 scans and 40 guesses with the bonds half made, and refined the lowest, which it also tried at 24 other places. Another learned potential climbed from 32 copies of the lowest tops. DFT tried 4 of the lowest paths, and a lower one may exist. Moves between sites and conformers are taken to be faster than the step. One calculator jumped between all these structures, which is the likely cause of any warning on its trajectory's energy.", "known_errors": ["Against 15 barriers of small molecules on Ru, Rh, Ir and NiAl, derived from measurements (three are those of functionals that match molecular beams, one of them RPBE), the mean absolute error was 0.41 eV (46% of the mean size) in rev-vdW-DF2, 0.50 (55%) in r²SCAN+rVV10, 0.35 (39%) in optB88-vdW and 0.16 (18%) in RPBE. On average rev-vdW-DF2 put the 7 from the gas 0.56 eV (77%) too low, the 5 splittings on the surface 0.29 eV (31%) too low and the 3 recombinations 0.28 eV (22%) too high. In rev-vdW-DF2, 29 differences between them of over 0.2 eV (0.87 on average) were 58% off, and 86% had the right sign. So rev-vdW-DF2 missed our pass mark (0.2 eV and 25%, with differences under 50% off and 85% right in sign). RPBE met it. Trends between faces are barely tested. No measured case had a halogen, a precursor or a large ligand, or was on Mo or a silicide.", "A random 162 steps were searched again on PET-MAD alone, about three times as hard and from another seed. In rev-vdW-DF2 its top was over 0.1 eV lower (about 14% of a typical barrier) in 24, and that much higher in 11. Only 10 of the lower ones were converged saddles that lead to the products, and those were at most 0.5 eV lower.", "As a test of the program alone, VASP made r²SCAN+rVV10 single points on the same structures for 1099 steps of smaller fragments without spin. Its barriers differed from our DFT code's by a mean 0.004 eV (0.6% of their mean size), and by at most 0.03."], "outcome": "The top is a saddle that was converged on DFT's forces, with a negative curvature along its mode. DFT relaxations from its two sides gave the structures before and after it. Those could stop at 0.05 eV/Å, so either may be a shelf and no true minimum.", "top_above_the_reactants_eV": {"rev-vdW-DF2": 1.6, "r²SCAN+rVV10": 1.63, "optB88-vdW": 1.63, "RPBE": 1.9, "range": "0.30 eV, 18% of their mean size (0.03 eV without RPBE)"}, "top_above_the_free_molecule_eV": {"rev-vdW-DF2": 0.9, "r²SCAN+rVV10": 0.81, "optB88-vdW": 0.85, "RPBE": 2.01, "range": "1.20 eV, 105% of their mean size (0.09 eV without RPBE)", "signs": "agree"}, "reaction_energy_eV": {"rev-vdW-DF2": 0.25, "r²SCAN+rVV10": 0.09, "optB88-vdW": 0.24, "RPBE": 0.49, "range": "0.40 eV, 150% of their mean size (0.16 eV without RPBE)", "signs": "agree"}, "rates": {"about": "By transition-state theory, at kT/h over the highest in free energy of the top and the two sides, with no tunnelling, diffusion or count of equivalent paths. Where two fragments meet, a constant is per site, and is to be multiplied by both coverages. The adsorbate's atoms vibrate harmonically on a rigid slab, with imaginary modes and those under 50 cm⁻¹ raised to that, which understates the entropy of what is loosely bound.", "°C": [200, 300, 400], "forward": {"rev-vdW-DF2_zero_point_change_to_the_top_eV": -0.22, "rev-vdW-DF2_prefactor_over_the_top_at_300_°C_per_s": "1.8e+12", "log10_rate_constant_per_s": {"rev-vdW-DF2": [-2.6, 0.1, 2.0], "r²SCAN+rVV10": [-2.9, -0.2, 1.7], "optB88-vdW": [-2.9, -0.2, 1.8], "RPBE": [-5.7, -2.5, -0.2], "range": [3.1, 2.6, 2.2], "range_without_RPBE": [0.3, 0.3, 0.3]}}, "backward": {"rev-vdW-DF2_zero_point_change_to_the_top_eV": -0.04, "rev-vdW-DF2_prefactor_over_the_top_at_300_°C_per_s": "7.2e+12", "log10_rate_constant_per_s": {"rev-vdW-DF2": [-1.2, 1.3, 3.1], "r²SCAN+rVV10": [-3.1, -0.3, 1.7], "optB88-vdW": [-1.5, 1.0, 2.8], "RPBE": [-1.7, 0.9, 2.7], "range": [1.9, 1.6, 1.4], "range_without_RPBE": [1.9, 1.6, 1.4]}}, "from_the_gas": {"about": "Of an ideal gas that is trapped at every collision, and then either leaves or takes this step, on 15 sites a nm².", "collisions_per_site_and_s_at_10_Pa": [7700.0, 7000.0, 6400.0], "log10_chance_per_collision": {"rev-vdW-DF2": [-12.7, -11.2, -10.1], "r²SCAN+rVV10": [-11.8, -10.4, -9.4], "optB88-vdW": [-12.2, -10.7, -9.7], "RPBE": [-24.5, -20.9, -18.3], "range": [12.7, 10.5, 8.9], "range_without_RPBE": [0.9, 0.8, 0.7]}}}, "in_rev-vdW-DF2": {"apart": {"cyclo[CH2CH2CH2CH2CH2CH2CHCH]*": "no bond to the slab", "cyclo[CH2CH2CH2CHCH2CH2CHCH]*": "C to 1 Al", "H*": "H to 1 Al and 1 Cu"}, "along_the_path": {"before": {"eV_against_the_top_on_the_structures_mesh": -1.51, "parting_C11–H13_Å": 1.11, "bonded": "no bond to the slab"}, "top": {"eV_against_the_top_on_the_structures_mesh": 0.0, "parting_C11–H13_Å": 1.81, "bonded": "C to 1 Al; H to 1 Al and 1 Cu"}, "after": {"eV_against_the_top_on_the_structures_mesh": -0.64, "parting_C11–H13_Å": 3.02, "bonded": "C to 1 Al; H to 1 Al and 1 Cu"}}, "at_the_top": {"bonds_to_the_slab_Å": {"C11–Al(s)": [2.34], "H13–Cu(s)": [1.71], "H13–Al(s)": [1.76]}, "own_bonds_Å": {"C1–C3": 1.34, "C3–C5": 1.5, "C5–C8": 1.54, "C8–C11": 1.53, "C11–C14": 1.52, "C14–C17": 1.54, "C1–C20": 1.5, "C17–C20": 1.54}, "bader_charge_e": -0.61, "bader_charges_e": {"C1": -0.04, "C3": -0.04, "C5": 0.04, "C8": 0.05, "C11": -0.3, "C14": 0.03, "C17": 0.04, "C20": 0.04}, "work_function_eV": {"clean": 4.6, "with_it": 4.21}, "d_band_centre_of_the_bonded_atoms_when_clean_eV": -3.3, "largest_move_of_a_slab_atom_Å": 0.17, "wavenumbers_cm-1": "654i 36 49 67 79 121 132 198 215 253 317 334 374 459 514 540 565 628 699 746 773 809 831 872 898 939 965 970 989 1002 1065 1070 1115 1124 1155 1182 1215 1229 1260 1273 1284 1303 1313 1322 1343 1344 1378 1398 1408 1418 1428 1447 1651 2853 2870 2890 2912 2914 2917 2928 2940 2942 2963 2967 3035 3058", "structure_Å": "C1 0.00 0.00 4.36; H2 0.43 0.52 5.22; C3 -0.73 -1.10 4.56; H4 -0.87 -1.46 5.59; C5 -1.39 -1.90 3.47; H6 -0.73 -1.96 2.58; H7 -1.53 -2.94 3.81; C8 -2.76 -1.38 3.01; H9 -3.42 -1.30 3.90; H10 -3.23 -2.15 2.36; C11 -2.86 -0.04 2.29; H12 -3.92 0.09 2.01; H13 -1.80 -0.74 1.00; C14 -2.34 1.23 2.96; H15 -3.00 2.07 2.66; H16 -2.47 1.10 4.05; C17 -0.90 1.67 2.69; H18 -0.79 1.96 1.62; H19 -0.71 2.59 3.27; C20 0.19 0.62 3.01; H21 0.17 -0.16 2.23; H22 1.18 1.11 2.93; Al(s) -2.61 0.47 0.02; Cu(s) -1.08 -1.54 -0.33"}}, "notes": ["In RPBE the reactant lies above the free molecule at this structure, so that method's rates here mean little.", "No barrier was sought between the gas and its adsorbed state."], "run_times": ["a search for a fragment's poses with the learned potential PET-MAD (94 atoms): 652 s on 16 vCPUs (AMD EPYC).", "a search for a step's saddles with the learned potential PET-MAD (94 atoms): 1,505 s on 16 vCPUs (Intel Xeon).", "rev-vdW-DF2 search for a saddle and its ends in our DFT code, with the learned potential PET-MAD choosing the steps, 2 runs (94 atoms): 551 to 716 s each on 16 vCPUs (AMD EPYC, Intel Xeon).", "rev-vdW-DF2 relaxation of a slab in our DFT code (72 atoms): 53 s on 16 vCPUs (Intel Xeon).", "rev-vdW-DF2 single point on a slab in our DFT code, with a search for lower electronic states, 3 runs (72 to 94 atoms): 18 to 562 s each on 16 vCPUs (AMD EPYC, Intel Xeon).", "r²SCAN+rVV10 single point on a slab in our DFT code, with a search for lower electronic states, 2 runs (72 to 94 atoms): 183 to 322 s each on 16 vCPUs (AMD EPYC, Intel Xeon).", "optB88-vdW single point on a slab in our DFT code, with a search for lower electronic states, 2 runs (72 to 94 atoms): 32 to 53 s each on 16 vCPUs (Intel Xeon).", "RPBE single point on a slab in our DFT code, with a search for lower electronic states, 2 runs (72 to 94 atoms): 27 to 96 s each on 16 vCPUs (AMD EPYC, Intel Xeon).", "searches for saddles and their ends with a learned potential, and not DFT (94 atoms): 20 s on one shared H100.", "rev-vdW-DF2 force constants of an adsorbate by finite differences in our DFT code, 4 runs (94 atoms): 475 to 1,047 s each on 16 vCPUs (Intel Xeon)."]}